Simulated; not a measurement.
{"formula": "C6H5BrN2O2", "space_group": "Pna2_1", "property": "spin–orbit splittings at the band edges", "method": {"name": "r²SCAN with spin–orbit coupling", "program": "dft", "known_error": "In our tests on 11 semiconductors with no atom heavier than tellurium, r²SCAN's split-off energies were typically 5% under the measured ones (in Carrier and Wei, arXiv:cond-mat/0403409), while its gaps are usually too narrow, and its spin splittings have had only one test against measurement (Sakano et al., arXiv:1205.3005)."}, "notes": ["The bands, and so the gap, were made self-consistent with spin–orbit coupling, with no atom moved.", "The remaining notes are on the crystal's structure and ground state.", "In a crystal of molecules, the gap in r²SCAN+rVV10 was typically 35 to 45% narrower than by G₀W₀ in our tests."], "structure": {"cell": {"a": 10.951, "b": 16.635, "c": 3.8}, "sites": [["C", "4a", 0.135, 0.1032, 0], ["C", "4a", 0.1453, 0.6287, 0.145], ["C", "4a", 0.1745, 0.1805, 0.9174], ["C", "4a", 0.1817, 0.5494, 0.2247], ["C", "4a", 0.2065, 0.039, 0.9036], ["C", "4a", 0.216, 0.6936, 0.2383], ["H", "4a", 0.043, 0.4971, -0.0448], ["H", "4a", 0.0502, 0.0945, 0.1404], ["H", "4a", 0.0604, 0.6386, 0.0047], ["H", "4a", 0.1425, 0.4299, 0.1403], ["H", "4a", 0.1871, 0.7541, 0.1762], ["O", "4a", 0.0109, 0.2346, 0.2145], ["O", "4a", 0.1352, 0.3157, 0.9456], ["N", "4a", 0.1021, 0.2474, 0.0323], ["N", "4a", 0.108, 0.4865, 0.1404], ["Br", "4a", 0.1546, 0.9338, 0.0226]], "relaxed_in": "r²SCAN+rVV10", "starting_structure": "a measured one from the Crystallography Open Database"}, "values": {"r²SCAN_gap_without_the_coupling_eV": 2.13, "r²SCAN_gap_with_the_coupling_eV": 2.12, "valence_top_at": "Γ", "conduction_bottom_at": "Γ", "valence_spin_splitting_meV": 1, "valence_spin_splitting_coefficient_α_eV_Å": "under 0.05", "conduction_spin_splitting_meV": 0, "conduction_spin_splitting_coefficient_α_eV_Å": "under 0.05"}, "ground_state": {"method": "r²SCAN+rVV10", "program": "dft", "energy_above_hull_meV_per_atom": 436, "magnetic_order": "none"}, "notes_on_the_results": {"notes": ["Without the coupling, neither edge is a threefold level that lies clear of the other bands, so no split-off energy is given.", "Spins at the valence edge: the band's two branches lie 1.1 meV apart. The edge lies 0.063 Å⁻¹ from Γ, where time reversal makes them meet, and under 1 meV higher than the band there. Near Γ they have no splitting that is linear in k, or one with a coefficient under 0.05 eV Å. The fit gives about 0.016, which is too small to be resolved here.", "Spins at the conduction edge: the band's two branches lie within 1 meV of each other. Near Γ they have no splitting that is linear in k, or one with a coefficient under 0.05 eV Å.", "The remaining notes are on the crystal's structure and ground state.", "Its volume ends 6% smaller than in the measured structure from which it began. The calculation leaves out thermal and zero-point expansion."]}, "run_times": {"this_property": ["r²SCAN single point (64 atoms, 16 k-points): 46 s on 4 vCPUs (Intel Xeon).", "r²SCAN single point (64 atoms, 60 k-points): 19 s on 16 vCPUs (AMD EPYC).", "r²SCAN single point with band energies, 2 runs (64 atoms, 16 k-points): 7 s (bands at 4 k-points) and 40 s (bands at 45 k-points) on 16 vCPUs.", "r²SCAN+SOC single point with band energies (64 atoms, 16 k-points, with a search for the band edges over many further k-points): 2.1 min on 16 vCPUs (AMD EPYC).", "Together these used 54 vCPU-minutes."]}}